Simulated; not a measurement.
{"material": "amorphous SiO₂/largely crystalline HfO₂ with an oxide layer of 50% Al and 50% Tm", "family": "dipole layers between amorphous silica and largely crystalline hafnia", "design": {"dopant": "Tm", "codopant": "Al", "share": 50}, "added_cations_1e14_per_cm2": {"Al": 3.63, "Tm": 3.63}, "method": "Learned potentials made this structure. NEP89 quenched the two films, and PET-MAD relaxed them, and then, with every mass set to 25 u, melted the middle of the stack at 5000 K, held it at 3200 K for 4.5 ps, cooled it to 1400 K in 9 ps and then to 100 K, and relaxed it. r²SCAN in our DFT code at 500 eV (PAW, Γ point, dipole correction) then relaxed it for up to 12 steps, towards 0.12 eV/Å. Atoms tagged 0 stayed where the potentials put them, and those tagged 2 moved as one body. The undoped stacks' and crystalline oxides' values were calculated beforehand in our DFT code, with the same PAW files. A threshold shift is the vacuum step of a blank, which is the same stack with a layer of HfO₂, less this stack's. The learned potential is poor for open 4f shells, so it melted Lu in place of Tm, and only the DFT relaxation tells the two apart. There Tm is trivalent, with its 4f electrons held in the core, so their levels are left out of the gap.", "check_against_measurements": "This method missed its check: for six elements, differences between mean shifts were 0.32 V off, where 0.25 was allowed and predicting no change gives 0.44. That supports a large change's direction, and not its size. The other quantities are unchecked. Measured with Al alone, in other stacks: +40 mV for each 10¹⁴/cm² (Suarez-Segovia et al., IEEE Electron Device Letters), and +0.12 V for 0.56 nm of its oxide (Zheng et al., IEEE Transactions on Electron Devices, 2022). No measured shift was compared for Tm.", "limits": "There is no silicon channel, gate metal or fixed charge, and the layer was put at the interface by hand. The potentials have no explicit long-range electrostatics. PET-MAD's energies favour large dipoles more than r²SCAN's do, so it probably exaggerates differences between layers. The slab's free faces can set its gap. The melt's height is fixed by an assumed volume for each oxide, which the added thickness mostly repeats.", "note": "This is one small glass. Its step scatters from glass to glass by 0.6 to 1.2 V, depending on the layer, so only the mean of many is a prediction. A state's shares are as our DFT code divides it among the atoms, and another division would give other shares.", "caution": "Some of these results are doubtful; see the notes after them.", "zero_of_the_shifts": "The blank only adds HfO₂ to HfO₂, which should shift nothing, yet its vacuum step lies 0.26 ± 0.05 V from that of the stack with no layer, for an unknown cause. So the zero of these shifts is unsure by about that much, and those from the blank were mostly more negative than the measured ones. This layer's mean shift is negative from the blank and positive from the stack with no layer, so the calculation doesn't show which way it moves a threshold.", "threshold_shift_of_all_cells_V": {"mean": -0.088, "standard_error": 0.086, "cells": 127, "mean_from_the_stack_with_no_layer": 0.173}, "r2SCAN": {"vacuum_step_hafnia_less_silica_eV": -0.725, "slab_gap_eV": 3.841, "highest_filled_state_shares": {"O": 0.95, "Si": 0.0, "Hf": 0.05, "Al": 0.0, "Tm": 0.0}, "lowest_empty_state_shares": {"O": 0.43, "Si": 0.0, "Hf": 0.57, "Al": 0.0, "Tm": 0.0}, "threshold_shift_V": -0.936, "largest_force_left_eV_per_angstrom": 0.092, "dopants": {"Al": {"effective_coordination_number": 3.54, "oxygen_bond_angstrom": 1.749, "share_of_its_oxygens_on_Si": 0.08, "share_of_its_oxygens_on_Hf": 0.69}, "Tm": {"effective_coordination_number": 5.19, "oxygen_bond_angstrom": 2.209, "share_of_its_oxygens_on_Si": 0.37, "share_of_its_oxygens_on_Hf": 0.63}}, "Si_O_Si_bridges": 45, "oxygens_on_one_Si": 6, "O_O_bonds": 0}, "structure_from_the_learned_potentials": {"cell_angstrom": [10.5, 10.5, 29.0], "elements": "O O O O O O Si O O O O Si O Si O O O O O O Si Si O O O Si O O Si Si O O Si O O O Si Si O O O Si O Si O Si O O O O O Si Si Si O O Si Si O Si O Si O Si O O O Si O O O Si O Hf Hf O O Hf O Hf Hf O O Hf O O Hf O O O O O Hf Hf Hf O O O O O O Hf O Hf O O O Hf O Hf O Hf Hf Hf O O Hf O O O O O O Hf O O O O O O O O Hf O O O Hf Hf O O Hf Hf O O Al O O O Al O O O O Al Al Tm O Tm O O Tm O O Tm", "tags": "01110010100100101010101110010100001011001011010001100111001001001101110112221122112222222111111122212222122211122111112121111222112112212122211111111111111111111111", "positions_angstrom": [[5.513, 0.102, 5.771], [9.85, 0.656, 10.162], [10.233, 6.454, 12.231], [6.14, 6.782, 10.437], [1.048, 9.253, 6.534], [4.401, 6.578, 8.659], [4.321, 3.667, 9.872], [0.268, 1.223, 5.73], [6.777, 1.552, 12.432], [9.171, 1.807, 7.716], [7.974, 6.078, 5.602], [5.708, 2.873, 12.281], [6.774, 4.021, 6.58], [9.333, 6.546, 8.343], [6.589, 9.273, 12.614], [2.059, 8.61, 8.848], [9.566, 8.785, 11.12], [5.366, 3.629, 8.662], [9.123, 6.563, 9.942], [2.837, 3.448, 9.221], [5.099, 7.694, 9.568], [8.251, 4.642, 6.38], [4.276, 5.012, 10.822], [7.882, 7.118, 12.431], [4.717, 2.831, 13.507], [6.03, 10.327, 8.785], [4.247, 4.987, 6.617], [6.381, 0.096, 10.324], [10.263, 1.562, 8.868], [2.436, 8.64, 10.416], [8.074, 7.434, 7.789], [4.642, 2.486, 6.363], [9.298, 1.867, 6.096], [9.106, 3.44, 5.658], [10.215, 0.149, 12.828], [2.879, 0.58, 6.27], [5.978, 0.104, 11.901], [1.225, 6.1, 11.786], [4.71, 0.629, 8.244], [7.489, 8.835, 5.675], [1.994, 2.965, 14.425], [4.408, 0.924, 6.654], [2.066, 7.3, 11.198], [1.132, 3.701, 13.276], [7.22, 0.104, 7.731], [5.592, 5.671, 11.529], [5.75, 8.758, 8.548], [9.016, 5.047, 7.77], [2.831, 7.26, 6.714], [1.67, 2.895, 11.809], [1.571, 9.881, 11.071], [1.318, 0.357, 6.65], [1.547, 7.996, 7.441], [1.515, 3.57, 10.236], [1.752, 5.203, 13.042], [1.17, 5.099, 10.503], [7.268, 7.373, 6.355], [4.265, 6.544, 7.037], [4.455, 0.181, 12.279], [5.257, 3.793, 7.049], [1.049, 0.831, 8.187], [6.55, 7.73, 13.134], [5.643, 7.14, 6.395], [7.098, 10.354, 6.12], [4.803, 2.528, 10.928], [4.071, 8.591, 10.472], [0.276, 7.023, 7.723], [10.432, 10.138, 11.296], [5.365, 6.662, 12.796], [0.251, 2.962, 9.486], [8.124, 0.929, 5.458], [9.132, 7.26, 11.406], [0.778, 8.663, 18.636], [0.645, 2.04, 23.112], [0.646, 7.295, 23.11], [5.898, 3.193, 23.533], [2.469, 10.185, 19.879], [7.868, 5.655, 19.035], [9.399, 8.444, 23.534], [9.396, 9.88, 22.006], [7.624, 1.974, 19.581], [0.526, 3.357, 17.031], [2.39, 8.442, 23.536], [7.645, 7.296, 23.115], [7.645, 0.791, 21.525], [4.145, 0.79, 21.523], [2.396, 4.629, 22.013], [5.896, 8.444, 23.542], [9.396, 6.002, 23.483], [5.166, 6.07, 17.314], [2.049, 2.283, 19.381], [5.972, 9.833, 19.956], [0.606, 9.564, 14.502], [2.702, 9.21, 17.762], [3.853, 1.392, 19.595], [7.433, 0.621, 18.191], [7.649, 3.517, 21.718], [4.146, 6.042, 21.528], [0.649, 6.033, 21.53], [1.392, 8.083, 13.614], [0.647, 3.508, 21.721], [4.145, 7.293, 23.114], [5.893, 0.753, 23.48], [2.394, 9.878, 22.005], [0.449, 6.155, 15.494], [0.645, 8.757, 21.712], [2.398, 6.0, 23.484], [5.897, 4.633, 22.009], [3.051, 7.518, 18.984], [0.551, 0.45, 19.377], [1.574, 8.49, 16.17], [5.895, 9.881, 22.01], [9.399, 4.631, 22.012], [7.612, 8.968, 19.229], [1.37, 0.421, 17.491], [9.303, 10.02, 19.925], [4.766, 6.298, 19.218], [6.452, 7.273, 19.357], [2.394, 3.19, 23.541], [7.579, 3.533, 18.229], [4.146, 3.516, 21.724], [7.928, 3.208, 15.37], [8.509, 5.791, 17.085], [1.249, 1.742, 15.99], [7.417, 8.789, 17.229], [9.394, 0.75, 23.478], [4.146, 8.764, 21.725], [0.645, 0.784, 21.526], [5.957, 4.853, 19.894], [9.04, 7.35, 19.218], [7.644, 6.043, 21.53], [0.588, 5.818, 18.193], [5.875, 0.124, 16.973], [9.396, 3.192, 23.538], [5.894, 6.002, 23.483], [4.602, 8.856, 16.699], [7.646, 2.047, 23.108], [1.177, 6.906, 19.643], [7.645, 8.764, 21.724], [2.394, 0.748, 23.477], [4.144, 2.043, 23.109], [0.651, 3.796, 19.046], [9.85, 2.096, 19.318], [2.192, 0.394, 14.705], [4.895, 7.234, 16.008], [9.402, 8.678, 15.252], [10.106, 0.99, 15.366], [10.088, 3.537, 13.688], [1.889, 7.05, 14.977], [6.449, 4.324, 11.97], [4.02, 0.384, 17.909], [9.426, 4.635, 19.926], [5.585, 2.014, 16.534], [7.723, 8.947, 15.526], [6.868, 3.098, 16.716], [3.14, 1.505, 13.119], [7.142, 0.085, 15.229], [10.029, 7.45, 17.077], [5.665, 2.157, 19.698], [3.548, 6.716, 15.121], [9.688, 4.544, 15.776], [6.532, 7.766, 14.788], [2.213, 4.96, 19.913], [8.464, 1.561, 14.173]]}, "structure_after_r2SCAN": {"cell_angstrom": [10.5, 10.5, 29.0], "elements": "O O O O O O Si O O O O Si O Si O O O O O O Si Si O O O Si O O Si Si O O Si O O O Si Si O O O Si O Si O Si O O O O O Si Si Si O O Si Si O Si O Si O Si O O O Si O O O Si O Hf Hf O O Hf O Hf Hf O O Hf O O Hf O O O O O Hf Hf Hf O O O O O O Hf O Hf O O O Hf O Hf O Hf Hf Hf O O Hf O O O O O O Hf O O O O O O O O Hf O O O Hf Hf O O Hf Hf O O Al O O O Al O O O O Al Al Tm O Tm O O Tm O O Tm", "tags": "01110010100100101010101110010100001011001011010001100111001001001101110112221122112222222111111122212222122211122111112121111222112112212122211111111111111111111111", "positions_angstrom": [[5.513, 0.102, 5.771], [9.845, 0.654, 10.144], [10.367, 6.48, 12.226], [6.183, 6.804, 10.391], [1.048, 9.253, 6.534], [4.401, 6.578, 8.659], [4.326, 3.682, 9.88], [0.268, 1.223, 5.73], [6.952, 1.605, 12.317], [9.171, 1.807, 7.716], [7.974, 6.078, 5.602], [5.871, 2.905, 12.215], [6.774, 4.021, 6.58], [9.333, 6.546, 8.343], [6.802, 9.284, 12.506], [2.059, 8.61, 8.848], [9.69, 8.796, 11.126], [5.366, 3.629, 8.662], [9.179, 6.577, 9.94], [2.837, 3.448, 9.221], [5.107, 7.7, 9.562], [8.251, 4.642, 6.38], [4.331, 5.032, 10.826], [8.008, 7.096, 12.404], [4.949, 2.883, 13.485], [6.03, 10.327, 8.785], [4.247, 4.987, 6.617], [6.445, 0.135, 10.288], [10.263, 1.562, 8.868], [2.486, 8.703, 10.394], [8.074, 7.434, 7.789], [4.642, 2.486, 6.363], [9.298, 1.867, 6.096], [9.106, 3.44, 5.658], [10.299, 0.262, 12.778], [2.879, 0.58, 6.27], [6.153, 0.135, 11.886], [1.332, 6.132, 11.705], [4.71, 0.629, 8.244], [7.489, 8.835, 5.675], [2.284, 3.125, 14.327], [4.408, 0.924, 6.654], [2.139, 7.339, 11.117], [1.365, 3.811, 13.209], [7.22, 0.104, 7.731], [5.675, 5.694, 11.495], [5.75, 8.758, 8.548], [9.016, 5.047, 7.77], [2.831, 7.26, 6.714], [1.779, 2.959, 11.748], [1.638, 9.964, 11.023], [1.318, 0.357, 6.65], [1.547, 7.996, 7.441], [1.519, 3.598, 10.202], [1.992, 5.285, 12.91], [1.185, 5.136, 10.426], [7.268, 7.373, 6.355], [4.265, 6.544, 7.037], [4.654, 0.184, 12.342], [5.257, 3.793, 7.049], [1.049, 0.831, 8.187], [6.702, 7.765, 13.084], [5.643, 7.14, 6.395], [7.098, 10.354, 6.12], [4.831, 2.547, 10.942], [4.116, 8.649, 10.455], [0.276, 7.023, 7.723], [10.5, 10.184, 11.278], [5.514, 6.69, 12.77], [0.248, 2.964, 9.485], [8.124, 0.929, 5.458], [9.256, 7.271, 11.4], [1.203, 8.913, 18.538], [1.097, 2.36, 22.971], [1.098, 7.615, 22.969], [6.35, 3.513, 23.392], [2.892, 10.486, 19.748], [8.259, 5.939, 18.925], [9.852, 8.765, 23.394], [9.849, 10.2, 21.865], [8.064, 2.218, 19.416], [0.829, 3.607, 16.9], [2.843, 8.763, 23.395], [8.097, 7.616, 22.974], [8.097, 1.111, 21.384], [4.597, 1.111, 21.382], [2.848, 4.949, 21.872], [6.348, 8.764, 23.401], [9.848, 6.322, 23.342], [5.542, 6.274, 17.203], [2.496, 2.595, 19.207], [6.391, 10.182, 19.8], [0.823, 9.728, 14.426], [3.086, 9.48, 17.632], [4.29, 1.687, 19.443], [7.897, 0.882, 18.015], [8.101, 3.837, 21.577], [4.598, 6.362, 21.387], [1.101, 6.354, 21.389], [1.63, 8.277, 13.508], [1.099, 3.828, 21.58], [4.597, 7.613, 22.973], [6.345, 1.073, 23.339], [2.847, 10.198, 21.864], [0.78, 6.351, 15.383], [1.098, 9.078, 21.571], [2.85, 6.32, 23.343], [6.349, 4.953, 21.868], [3.505, 7.818, 18.854], [0.971, 0.743, 19.261], [1.859, 8.72, 16.054], [6.347, 10.201, 21.87], [9.852, 4.951, 21.871], [8.006, 9.249, 19.099], [1.749, 0.683, 17.365], [9.724, 10.327, 19.78], [5.159, 6.547, 19.105], [6.816, 7.565, 19.252], [2.846, 3.51, 23.4], [8.014, 3.801, 18.078], [4.598, 3.836, 21.583], [8.193, 3.45, 15.231], [8.865, 6.086, 16.967], [1.478, 1.958, 15.879], [7.614, 9.058, 17.122], [9.847, 1.07, 23.338], [4.599, 9.084, 21.584], [1.097, 1.104, 21.386], [6.403, 5.128, 19.764], [9.391, 7.661, 19.03], [8.097, 6.363, 21.39], [1.029, 6.099, 18.086], [6.239, 0.351, 16.891], [9.848, 3.512, 23.397], [6.346, 6.322, 23.342], [4.889, 9.072, 16.555], [8.098, 2.367, 22.967], [1.665, 7.187, 19.523], [8.097, 9.085, 21.583], [2.846, 1.068, 23.336], [4.597, 2.363, 22.968], [1.078, 4.089, 18.899], [10.29, 2.404, 19.205], [2.364, 0.575, 14.578], [5.184, 7.428, 15.92], [9.639, 8.83, 15.19], [10.326, 1.164, 15.325], [10.334, 3.648, 13.629], [2.191, 7.277, 14.873], [6.575, 4.354, 11.845], [4.39, 0.634, 17.778], [9.863, 4.956, 19.782], [5.955, 2.245, 16.468], [7.957, 9.098, 15.425], [7.191, 3.374, 16.62], [3.337, 1.616, 12.995], [7.398, 0.234, 15.064], [10.428, 7.688, 16.991], [6.1, 2.44, 19.508], [3.834, 6.907, 15.038], [9.953, 4.784, 15.675], [6.75, 7.882, 14.725], [2.697, 5.269, 19.773], [8.726, 1.743, 14.087]]}, "notes_on_the_results": {"known_limit": "Where our DFT code holds a lanthanide's 4f shell in the core, it uses pslibrary's PAW files with an added f projector. That projector was set by agreement with VASP, so a repeat in VASP isn't wholly independent. "}, "run_times": ["melt and quench of 2 cells with the learned potential PET-MAD, 64 runs (164 atoms): 3,037 to 5,929 s each on 4 vCPUs (AMD EPYC, Intel Xeon).", "r²SCAN relaxation in our DFT code, 127 runs (164 atoms): 94 to 840 s each on 16 vCPUs (AMD EPYC, Intel Xeon).", "HSE06 single point in our DFT code, 4 runs (164 atoms): 530 to 1,198 s each on 16 vCPUs (AMD EPYC, Intel Xeon)."]}